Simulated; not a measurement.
{"subject": "A step of wet etching: the Si–O bond of SiF₃–OZr(OH)₃, attacked in water by HF, with 3 further water molecules", "context": "The cluster is a free molecule that stands for one site of a silicate of Zr, with no lattice to hold it. A metal starts with at most four neighbours here, fewer than it has in many solids, and so may react far more easily than its film. Its levels include its uptake of water, which is taken to be fast, so they aren't like for like with a nonmetal's. It can take up only the case's own few waters, which it shares with any second metal, so it may still have too few. The etchant is met in dilute HF. Clusters and etchants are crossed systematically, so this needn't be a workable etch, and one step's rate isn't a film's etch rate.", "cluster_smiles": "[OH][Zr]([OH])([OH])[O:2][Si:1](F)(F)F", "etchant_smiles": "[FH:3]", "numbered_atoms": "1 is the centre, 2 leaves it, and 3 or an atom like it attacks. Protons on N, O, S and halogens are free to move, so the names are of the starting forms.", "total_charge": 0, "method": {"search": "A learned potential (OrbMol-v2), with a correction for the solvent that we fitted to DFT, searched at random for the complexes, intermediates and saddles, with protons passing directly or by way of the other molecules. It kept only paths on which the named etchant breaks the named bond, though a water may bind the centre too, and which leave the cluster's other bonds whole. So an attack by another of the molecules, on another bond or on a capping group may be faster. It also left out structures with a further bridge to a metal, which can be much lower. Most of that search ran on a quicker network that we taught to copy the potential, which then refined the lowest. A second search tried more of the waters on each metal, and other ways of sharing them and their protons, at the minima and saddles of the likelier paths, and a third did so again at those that then seemed to decide the barrier. DFT converged those that seemed clearly lower, and ωB97M-V chose among them. B3LYP-D4 binds each of a metal's ligands about 10 kJ/mol more weakly than ωB97M-V. That, and its liking for H₃O⁺, were then allowed for in choosing those forms, the paths and the side wells. All structures are closed shells, so no path by way of radicals, or of the solid's own electrons and holes, was searched.", "structures_and_vibrations": "B3LYP-D4 in PySCF, in a C-PCM continuum of water with SMD's radii (but at least 2 Å for metals), then converged the lowest candidates, followed each saddle downhill to both its ends by relaxations in short steps, and gave the vibrations, by differences of its forces. Its basis is def2-SVP on H to F, and def2-TZVP on heavier atoms without the main groups' f functions, with diffuse functions on N, chalcogens and halogens. Every structure, vibration and energy here is from DFT or beyond. ", "energies": "Final energies are single points by PySCF, in the def2-TZVPD basis with density fitting, in SMD's continuum of water at 25 °C, with SMD18's radii for Br and I and at least 2 Å for each metal. Elements past Kr have def2's scalar-relativistic core potentials, and there is no other relativity, no spin–orbit coupling and no counterpoise correction. The second continuum is C-PCM, with 1.2 times the van der Waals radii (1.32 Å for H, and at least 2.4 Å for metals) and no surface tensions. The values in a vacuum are on the same structures. There most ions with two or more negative charges don't bind their last electrons, which only the basis holds in. CCSD(T) is a composite estimate of its basis limit in a vacuum, with ωB97M-V's solvation energy added: Hartree–Fock in quadruple zeta, MP2's correlation extrapolated from triple and quadruple zeta (both by PySCF), and Psi4's DLPNO-CCSD(T) less its local MP2 in triple zeta, with its normal cut-offs, but for a tight one on pairs and looser ones on triples. The bases are jun-cc-pV(n+d)Z for H, B to F and Al to Cl, cc-pwCVnZ for the d block, and aug-cc-pwCVnZ less its highest diffuse shell for the heavier p block, with core potentials from Cu on. The d block's outer cores and the heavier p block's d shells are correlated, and other cores are frozen. On 14 small reactions of ours, the local approximation was 0.014 eV (0.6% of their mean size) from canonical CCSD(T) on average, and at most 0.04 eV (3%), and bound every complex a little too weakly.", "charges_and_bond_orders": "Charges, Wiberg's bond orders (both in intrinsic atomic orbitals) and frontier levels are ωB97M-V's in SMD. Atoms are numbered by their lines in that point's own structure, and angles are in degrees.", "free_energies": "A free energy adds to each method's energy the zero-point and thermal terms of a rigid rotor and harmonic oscillator, with Grimme's free-rotor entropy for soft modes, at 1 mol/L. Each state is the lowest arrangement that was found for it, with no symmetry number or entropy of conformers, so values are for one bond. Changes of conformer and of hydrogen bonds, the moves of protons away from an intermediate's centre or within the reactants' and products' complexes, and a metal's uptake of water are all taken to be fast.", "barriers_and_rates": "The barrier is the largest rise in free energy along the path, from the separate reactants, their complex, or any intermediate that is reached before that rise's top. B3LYP-D4, with estimated thermal terms, judges which minima off the path are so reached. But where such a minimum seemed deep enough to raise the barrier, and its way in lay within about 30 kJ/mol of that top, ωB97M-V at 25 °C settles it for all methods. Every method's barrier is along the path that is lowest by ωB97M-V, which needn't be its own lowest. Rates are Eyring's, with no tunnelling or recrossing. The continuum is that of pure water at 25 °C at every temperature, which is a rough stand-in for a hot or concentrated bath, and its own entropy is counted in the energy. Bringing molecules together costs a gas's entropy here, so a barrier from the separate reactants probably grows too fast with temperature, by roughly 15 kJ/mol in 100 K, and these rates give no reliable activation energy."}, "known_errors": "These calculations missed their check against measurements, in every method. On 31 measured rates of molecules in water, ωB97M-V's barriers are 13 kJ/mol (17%) off on average, which is over a hundredfold in rate. It orders 49 of 53 clearly different pairs of molecules' rates rightly, but its differences are about as far off as the measured ones are large. Against 19 etch rates of Si, Ge and their compounds, each taken as one site's barrier, it's 27 kJ/mol (30%) off, and orders only 16 of 21 clear pairs rightly, so it doesn't predict selectivities. Its 22 activation energies are 30 kJ/mol (51%) too low on average. No molecule tested an oxidation, fluoride's attack on Si, or any bond of Si or Ge but Si–O, and nothing tested HfO₂, ZrO₂, a low-k film or any III–V compound but AlN. For Si–O bonds, ωB97M-V's barriers are 13 kJ/mol (19%) too high on average for four methylsiloxanes with H₃O⁺ and OH⁻, but 30 (30%) too low against six etch rates of silica. In our own tests, three new searches in place of the one, with an earlier and less thorough way of following them up, moved 102 barriers by 4 kJ/mol (6%) on average, 13 of them by over 10, and by at most 26. Converging and vibrating the structures again in a triple-zeta basis on every atom moved 21 smaller cases' barriers by 1.2 kJ/mol (1.4%) on average, and by at most 4. The forces leave out the grid's response. Adding it, on a finer grid, moved 34 structures' free energies by 0.3 kJ/mol on average (0.4% of a typical barrier), and by at most 3.", "separate_reactants": {"about": "The zero of every level is the cluster alone at 1 mol/L, and the etchant together with its waters at 1 mol/L, each in the continuum. Its metal has taken up no more water there, so the other levels include any that it then binds.", "cluster": {"centre": "Si6", "centre's_charge": 2.12, "centre's_neighbours": [{"atoms": "Si6–O5", "group": "O(Zr), which leaves", "length_ang": 1.564, "bond_order": 0.9, "charge": -0.98, "hydrogen_bonds_accepted": 0}, {"atoms": "Si6–F7", "group": "F", "length_ang": 1.594, "bond_order": 0.64, "charge": -0.58, "hydrogen_bonds_accepted": 0, "angle_from_the_leaving_atom": 114}, {"atoms": "Si6–F8", "group": "F", "length_ang": 1.594, "bond_order": 0.64, "charge": -0.58, "hydrogen_bonds_accepted": 0, "angle_from_the_leaving_atom": 113}, {"atoms": "Si6–F9", "group": "F", "length_ang": 1.594, "bond_order": 0.64, "charge": -0.58, "hydrogen_bonds_accepted": 0, "angle_from_the_leaving_atom": 113}], "highest_filled_eV": -11.556, "lowest_empty_eV": 0.479}, "etchant_with_its_waters": {"molecules": "HF + 3 H₂O", "highest_filled_eV": -11.694}}, "mechanism": "associative: the centre takes a new group, and the bond breaks afterwards", "lowest_path_found": [{"point": "the reactants' complex", "molecules": "SiZrH₈O₆F₃⁺ + F⁻ + H₂O", "free_energy_at_25_C_kJ_per_mol": {"ωB97M-V": -46.0, "PBE0-D3(BJ)": -32.3, "r²SCAN-D4": -47.2, "LC-ωPBE-D3(BJ)": -43.3, "ωB97M-V in C-PCM": -62.4}, "energy_without_thermal_terms_by_ωB97M-V_kJ_per_mol": -119.0, "centre": "Si6", "centre's_charge": 2.1, "centre's_neighbours": [{"atoms": "Si6–O5", "group": "O(Zr), which leaves", "length_ang": 1.565, "bond_order": 0.91, "charge": -0.98, "hydrogen_bonds_accepted": 0}, {"atoms": "Si6–F7", "group": "F", "length_ang": 1.595, "bond_order": 0.64, "charge": -0.58, "hydrogen_bonds_accepted": 0, "angle_from_the_leaving_atom": 113}, {"atoms": "Si6–F8", "group": "F", "length_ang": 1.596, "bond_order": 0.64, "charge": -0.58, "hydrogen_bonds_accepted": 0, "angle_from_the_leaving_atom": 114}, {"atoms": "Si6–F9", "group": "F", "length_ang": 1.596, "bond_order": 0.64, "charge": -0.58, "hydrogen_bonds_accepted": 0, "angle_from_the_leaving_atom": 114}]}, {"point": "saddle 1", "what": "Between the two ends of its descents, Si6–F10 forms.", "unstable_mode_per_cm": "81i", "that_mode_mostly_changes": ["Si6–F10"], "free_energy_at_25_C_kJ_per_mol": {"ωB97M-V": -35.0, "PBE0-D3(BJ)": -15.3, "r²SCAN-D4": -34.5, "LC-ωPBE-D3(BJ)": -28.1, "ωB97M-V in C-PCM": -49.2}, "energy_without_thermal_terms_by_ωB97M-V_kJ_per_mol": -104.8, "centre": "Si6", "centre's_charge": 2.06, "centre's_neighbours": [{"atoms": "Si6–O5", "group": "O(Zr), which leaves", "length_ang": 1.578, "bond_order": 0.86, "charge": -0.95, "hydrogen_bonds_accepted": 0}, {"atoms": "Si6–F7", "group": "F", "length_ang": 1.625, "bond_order": 0.6, "charge": -0.6, "hydrogen_bonds_accepted": 0, "angle_from_the_leaving_atom": 105}, {"atoms": "Si6–F8", "group": "F", "length_ang": 1.599, "bond_order": 0.63, "charge": -0.58, "hydrogen_bonds_accepted": 0, "angle_from_the_leaving_atom": 119}, {"atoms": "Si6–F9", "group": "F", "length_ang": 1.6, "bond_order": 0.63, "charge": -0.58, "hydrogen_bonds_accepted": 0, "angle_from_the_leaving_atom": 119}, {"atoms": "Si6–F10", "group": "F", "length_ang": 2.415, "bond_order": 0.15, "charge": -0.66, "hydrogen_bonds_accepted": 2, "angle_from_the_leaving_atom": 83}]}, {"point": "intermediate 1", "what": "an adduct", "molecules": "SiZrH₈O₆F₄ + H₂O", "free_energy_at_25_C_kJ_per_mol": {"ωB97M-V": -61.8, "PBE0-D3(BJ)": -40.5, "r²SCAN-D4": -55.2, "LC-ωPBE-D3(BJ)": -55.5, "ωB97M-V in C-PCM": -70.6}, "energy_without_thermal_terms_by_ωB97M-V_kJ_per_mol": -133.0, "centre": "Si6", "centre's_charge": 2.03, "centre's_neighbours": [{"atoms": "Si6–O5", "group": "O(Zr), which leaves", "length_ang": 1.627, "bond_order": 0.76, "charge": -0.94, "hydrogen_bonds_accepted": 0}, {"atoms": "Si6–F7", "group": "F", "length_ang": 1.693, "bond_order": 0.52, "charge": -0.65, "hydrogen_bonds_accepted": 0, "angle_from_the_leaving_atom": 94}, {"atoms": "Si6–F8", "group": "F", "length_ang": 1.641, "bond_order": 0.59, "charge": -0.61, "hydrogen_bonds_accepted": 0, "angle_from_the_leaving_atom": 121}, {"atoms": "Si6–F9", "group": "F", "length_ang": 1.64, "bond_order": 0.59, "charge": -0.61, "hydrogen_bonds_accepted": 0, "angle_from_the_leaving_atom": 121}, {"atoms": "Si6–F10", "group": "F", "length_ang": 1.749, "bond_order": 0.46, "charge": -0.62, "hydrogen_bonds_accepted": 1, "angle_from_the_leaving_atom": 92}], "imaginary_modes_counted_as_real_per_cm": ["15i"]}, {"point": "saddle 2", "what": "Between the two ends of its descents, H21 moves from O1 to O12 and H22 moves from O12 to O5.", "unstable_mode_per_cm": "472i", "that_mode_mostly_changes": ["O5–H22", "O12–H22"], "free_energy_at_25_C_kJ_per_mol": {"ωB97M-V": -17.2, "PBE0-D3(BJ)": -1.2, "r²SCAN-D4": -22.1, "LC-ωPBE-D3(BJ)": -14.4, "ωB97M-V in C-PCM": -28.5}, "energy_without_thermal_terms_by_ωB97M-V_kJ_per_mol": -84.9, "centre": "Si6", "centre's_charge": 2.03, "centre's_neighbours": [{"atoms": "Si6–O5", "group": "O(Zr), which leaves", "length_ang": 1.645, "bond_order": 0.73, "charge": -0.96, "hydrogen_bonds_accepted": 1}, {"atoms": "Si6–F7", "group": "F", "length_ang": 1.639, "bond_order": 0.59, "charge": -0.61, "hydrogen_bonds_accepted": 0, "angle_from_the_leaving_atom": 120}, {"atoms": "Si6–F8", "group": "F", "length_ang": 1.694, "bond_order": 0.52, "charge": -0.65, "hydrogen_bonds_accepted": 0, "angle_from_the_leaving_atom": 93}, {"atoms": "Si6–F9", "group": "F", "length_ang": 1.73, "bond_order": 0.47, "charge": -0.61, "hydrogen_bonds_accepted": 1, "angle_from_the_leaving_atom": 93}, {"atoms": "Si6–F10", "group": "F", "length_ang": 1.638, "bond_order": 0.59, "charge": -0.6, "hydrogen_bonds_accepted": 0, "angle_from_the_leaving_atom": 121}], "other_changing_bonds": [{"atoms": "O1–H21", "length_ang": 1.521, "bond_order": 0.19}, {"atoms": "O5–H22", "length_ang": 1.329, "bond_order": 0.31}, {"atoms": "O12–H21", "length_ang": 1.037, "bond_order": 0.63}, {"atoms": "O12–H22", "length_ang": 1.128, "bond_order": 0.51}]}, {"point": "intermediate 2", "what": "an adduct", "molecules": "SiZrH₈O₆F₄ + H₂O", "free_energy_at_25_C_kJ_per_mol": {"ωB97M-V": -44.6, "PBE0-D3(BJ)": -23.1, "r²SCAN-D4": -39.6, "LC-ωPBE-D3(BJ)": -37.0, "ωB97M-V in C-PCM": -51.7}, "energy_without_thermal_terms_by_ωB97M-V_kJ_per_mol": -119.7, "centre": "Si6", "centre's_charge": 2.06, "centre's_neighbours": [{"atoms": "Si6–O5", "group": "OH(Zr), which leaves", "length_ang": 1.69, "bond_order": 0.64, "charge": -0.84, "hydrogen_bonds_accepted": 0}, {"atoms": "Si6–F7", "group": "F", "length_ang": 1.636, "bond_order": 0.59, "charge": -0.59, "hydrogen_bonds_accepted": 1, "angle_from_the_leaving_atom": 119}, {"atoms": "Si6–F8", "group": "F", "length_ang": 1.69, "bond_order": 0.51, "charge": -0.61, "hydrogen_bonds_accepted": 1, "angle_from_the_leaving_atom": 89}, {"atoms": "Si6–F9", "group": "F", "length_ang": 1.627, "bond_order": 0.61, "charge": -0.59, "hydrogen_bonds_accepted": 0, "angle_from_the_leaving_atom": 123}, {"atoms": "Si6–F10", "group": "F", "length_ang": 1.681, "bond_order": 0.54, "charge": -0.64, "hydrogen_bonds_accepted": 0, "angle_from_the_leaving_atom": 90}]}, {"point": "saddle 3", "what": "Between the two ends of its descents, Si6–O12 forms.", "unstable_mode_per_cm": "64i", "that_mode_mostly_changes": ["Si6–O12"], "free_energy_at_25_C_kJ_per_mol": {"ωB97M-V": -31.5, "PBE0-D3(BJ)": -6.9, "r²SCAN-D4": -25.7, "LC-ωPBE-D3(BJ)": -23.0, "ωB97M-V in C-PCM": -45.7}, "energy_without_thermal_terms_by_ωB97M-V_kJ_per_mol": -101.5, "centre": "Si6", "centre's_charge": 2.05, "centre's_neighbours": [{"atoms": "Si6–O5", "group": "OH(Zr), which leaves", "length_ang": 1.715, "bond_order": 0.6, "charge": -0.83, "hydrogen_bonds_accepted": 0}, {"atoms": "Si6–F7", "group": "F", "length_ang": 1.687, "bond_order": 0.51, "charge": -0.6, "hydrogen_bonds_accepted": 1, "angle_from_the_leaving_atom": 88}, {"atoms": "Si6–F8", "group": "F", "length_ang": 1.642, "bond_order": 0.59, "charge": -0.6, "hydrogen_bonds_accepted": 0, "angle_from_the_leaving_atom": 147}, {"atoms": "Si6–F9", "group": "F", "length_ang": 1.676, "bond_order": 0.54, "charge": -0.63, "hydrogen_bonds_accepted": 0, "angle_from_the_leaving_atom": 88}, {"atoms": "Si6–F10", "group": "F", "length_ang": 1.625, "bond_order": 0.6, "charge": -0.6, "hydrogen_bonds_accepted": 0, "angle_from_the_leaving_atom": 108}, {"atoms": "Si6–O12", "group": "OH₂", "length_ang": 2.908, "bond_order": 0.06, "charge": -0.72, "hydrogen_bonds_accepted": 1, "angle_from_the_leaving_atom": 73}], "other_imaginary_modes_counted_as_real_per_cm": ["23i"]}, {"point": "intermediate 3", "what": "an adduct", "molecules": "SiZrH₁₀O₇F₄", "free_energy_at_25_C_kJ_per_mol": {"ωB97M-V": -57.7, "PBE0-D3(BJ)": -31.6, "r²SCAN-D4": -52.8, "LC-ωPBE-D3(BJ)": -52.6, "ωB97M-V in C-PCM": -69.9}, "energy_without_thermal_terms_by_ωB97M-V_kJ_per_mol": -136.8, "centre": "Si6", "centre's_charge": 1.99, "centre's_neighbours": [{"atoms": "Si6–O5", "group": "OH(Zr), which leaves", "length_ang": 1.794, "bond_order": 0.49, "charge": -0.84, "hydrogen_bonds_accepted": 0}, {"atoms": "Si6–F7", "group": "F", "length_ang": 1.718, "bond_order": 0.47, "charge": -0.61, "hydrogen_bonds_accepted": 1, "angle_from_the_leaving_atom": 88}, {"atoms": "Si6–F8", "group": "F", "length_ang": 1.678, "bond_order": 0.53, "charge": -0.64, "hydrogen_bonds_accepted": 0, "angle_from_the_leaving_atom": 173}, {"atoms": "Si6–F9", "group": "F", "length_ang": 1.676, "bond_order": 0.54, "charge": -0.64, "hydrogen_bonds_accepted": 0, "angle_from_the_leaving_atom": 93}, {"atoms": "Si6–F10", "group": "F", "length_ang": 1.683, "bond_order": 0.52, "charge": -0.65, "hydrogen_bonds_accepted": 0, "angle_from_the_leaving_atom": 89}, {"atoms": "Si6–O12", "group": "OH₂", "length_ang": 1.889, "bond_order": 0.4, "charge": -0.71, "hydrogen_bonds_accepted": 0, "angle_from_the_leaving_atom": 86}]}, {"point": "saddle 4", "what": "Between the two ends of its descents, H21 moves from O12 to O3.", "unstable_mode_per_cm": "528i", "that_mode_mostly_changes": ["O12–H21", "O3–H21"], "free_energy_at_25_C_kJ_per_mol": {"ωB97M-V": -56.7, "PBE0-D3(BJ)": -33.1, "r²SCAN-D4": -55.4, "LC-ωPBE-D3(BJ)": -54.7, "ωB97M-V in C-PCM": -66.3}, "energy_without_thermal_terms_by_ωB97M-V_kJ_per_mol": -128.4, "note": "By ωB97M-V, with the thermal terms, it lies under a neighbouring minimum, and so is no barrier from that side.", "centre": "Si6", "centre's_charge": 1.98, "centre's_neighbours": [{"atoms": "Si6–O5", "group": "OH(Zr), which leaves", "length_ang": 1.821, "bond_order": 0.47, "charge": -0.83, "hydrogen_bonds_accepted": 0}, {"atoms": "Si6–F7", "group": "F", "length_ang": 1.737, "bond_order": 0.46, "charge": -0.61, "hydrogen_bonds_accepted": 1, "angle_from_the_leaving_atom": 89}, {"atoms": "Si6–F8", "group": "F", "length_ang": 1.686, "bond_order": 0.53, "charge": -0.64, "hydrogen_bonds_accepted": 0, "angle_from_the_leaving_atom": 177}, {"atoms": "Si6–F9", "group": "F", "length_ang": 1.69, "bond_order": 0.52, "charge": -0.65, "hydrogen_bonds_accepted": 0, "angle_from_the_leaving_atom": 90}, {"atoms": "Si6–F10", "group": "F", "length_ang": 1.691, "bond_order": 0.51, "charge": -0.65, "hydrogen_bonds_accepted": 0, "angle_from_the_leaving_atom": 89}, {"atoms": "Si6–O12", "group": "OH", "length_ang": 1.807, "bond_order": 0.48, "charge": -0.8, "hydrogen_bonds_accepted": 1, "angle_from_the_leaving_atom": 87}], "other_changing_bonds": [{"atoms": "O3–H21", "length_ang": 1.177, "bond_order": 0.44}, {"atoms": "O12–H21", "length_ang": 1.233, "bond_order": 0.39}]}, {"point": "intermediate 4", "what": "an adduct", "molecules": "SiZrH₁₀O₇F₄", "free_energy_at_25_C_kJ_per_mol": {"ωB97M-V": -53.6, "PBE0-D3(BJ)": -27.8, "r²SCAN-D4": -49.1, "LC-ωPBE-D3(BJ)": -50.3, "ωB97M-V in C-PCM": -61.0}, "energy_without_thermal_terms_by_ωB97M-V_kJ_per_mol": -129.0, "centre": "Si6", "centre's_charge": 1.97, "centre's_neighbours": [{"atoms": "Si6–O5", "group": "OH(Zr), which leaves", "length_ang": 1.844, "bond_order": 0.45, "charge": -0.82, "hydrogen_bonds_accepted": 0}, {"atoms": "Si6–F7", "group": "F", "length_ang": 1.69, "bond_order": 0.52, "charge": -0.65, "hydrogen_bonds_accepted": 0, "angle_from_the_leaving_atom": 178}, {"atoms": "Si6–F8", "group": "F", "length_ang": 1.698, "bond_order": 0.52, "charge": -0.65, "hydrogen_bonds_accepted": 0, "angle_from_the_leaving_atom": 88}, {"atoms": "Si6–F9", "group": "F", "length_ang": 1.695, "bond_order": 0.51, "charge": -0.65, "hydrogen_bonds_accepted": 0, "angle_from_the_leaving_atom": 89}, {"atoms": "Si6–F10", "group": "F", "length_ang": 1.746, "bond_order": 0.45, "charge": -0.61, "hydrogen_bonds_accepted": 1, "angle_from_the_leaving_atom": 89}, {"atoms": "Si6–O12", "group": "OH", "length_ang": 1.77, "bond_order": 0.53, "charge": -0.86, "hydrogen_bonds_accepted": 1, "angle_from_the_leaving_atom": 88}]}, {"point": "saddle 5", "what": "Between the two ends of its descents, Si6–O5 breaks.", "unstable_mode_per_cm": "84i", "that_mode_mostly_changes": ["O5–Si6"], "free_energy_at_25_C_kJ_per_mol": {"ωB97M-V": -32.8, "PBE0-D3(BJ)": -6.7, "r²SCAN-D4": -27.4, "LC-ωPBE-D3(BJ)": -23.3, "ωB97M-V in C-PCM": -42.6}, "energy_without_thermal_terms_by_ωB97M-V_kJ_per_mol": -105.9, "centre": "Si6", "centre's_charge": 2.03, "centre's_neighbours": [{"atoms": "Si6–O5", "group": "OH(Zr), which leaves", "length_ang": 2.739, "bond_order": 0.09, "charge": -0.83, "hydrogen_bonds_accepted": 0}, {"atoms": "Si6–F7", "group": "F", "length_ang": 1.634, "bond_order": 0.58, "charge": -0.61, "hydrogen_bonds_accepted": 0, "angle_from_the_leaving_atom": 175}, {"atoms": "Si6–F8", "group": "F", "length_ang": 1.653, "bond_order": 0.57, "charge": -0.61, "hydrogen_bonds_accepted": 0, "angle_from_the_leaving_atom": 73}, {"atoms": "Si6–F9", "group": "F", "length_ang": 1.701, "bond_order": 0.5, "charge": -0.6, "hydrogen_bonds_accepted": 1, "angle_from_the_leaving_atom": 86}, {"atoms": "Si6–F10", "group": "F", "length_ang": 1.678, "bond_order": 0.54, "charge": -0.64, "hydrogen_bonds_accepted": 0, "angle_from_the_leaving_atom": 83}, {"atoms": "Si6–O12", "group": "OH", "length_ang": 1.697, "bond_order": 0.64, "charge": -0.87, "hydrogen_bonds_accepted": 1, "angle_from_the_leaving_atom": 79}]}, {"point": "the products' complex", "molecules": "ZrH₉O₆⁺ + SiHOF₄⁻", "free_energy_at_25_C_kJ_per_mol": {"ωB97M-V": -52.6, "PBE0-D3(BJ)": -31.9, "r²SCAN-D4": -48.0, "LC-ωPBE-D3(BJ)": -45.8, "ωB97M-V in C-PCM": -58.6}, "energy_without_thermal_terms_by_ωB97M-V_kJ_per_mol": -124.4, "centre": "Si6", "centre's_charge": 2.06, "centre's_neighbours": [{"atoms": "Si6–O5", "group": "OH(Zr), which leaves", "length_ang": 6.285, "bond_order": 0, "charge": -0.85, "hydrogen_bonds_accepted": 0}, {"atoms": "Si6–F7", "group": "F", "length_ang": 1.629, "bond_order": 0.6, "charge": -0.6, "hydrogen_bonds_accepted": 0}, {"atoms": "Si6–F8", "group": "F", "length_ang": 1.682, "bond_order": 0.54, "charge": -0.64, "hydrogen_bonds_accepted": 0}, {"atoms": "Si6–F9", "group": "F", "length_ang": 1.629, "bond_order": 0.61, "charge": -0.6, "hydrogen_bonds_accepted": 0}, {"atoms": "Si6–F10", "group": "F", "length_ang": 1.705, "bond_order": 0.49, "charge": -0.61, "hydrogen_bonds_accepted": 1}, {"atoms": "Si6–O12", "group": "OH", "length_ang": 1.679, "bond_order": 0.66, "charge": -0.86, "hydrogen_bonds_accepted": 2}]}], "barrier": {"at_25_C_kJ_per_mol": {"ωB97M-V": 44.6, "PBE0-D3(BJ)": 39.4, "r²SCAN-D4": 33.1, "LC-ωPBE-D3(BJ)": 41.1, "ωB97M-V in C-PCM": 42.1}, "range_over_the_methods_kJ_per_mol": 11.5, "that_range_as_percent_of_ωB97M-V's_barrier": 26, "by_ωB97M-V_it_runs": "from intermediate 1 to saddle 2", "its_parts_by_ωB97M-V_kJ_per_mol": {"energy_in_a_vacuum": -36.6, "the_continuum": 84.7, "zero_point_energy": -10.0, "thermal_enthalpy": -4.2, "minus_T_times_entropy": 10.7}, "the_same_rise_by_the_structures'_B3LYP-D4_kJ_per_mol": 41.7}, "rates": [{"celsius": 25, "barrier_by_ωB97M-V_kJ_per_mol": 44.6, "log10_of_the_rate_per_second_with_1_mol_per_L_of_etchant": {"ωB97M-V": 5.0, "PBE0-D3(BJ)": 5.9, "r²SCAN-D4": 7.0, "LC-ωPBE-D3(BJ)": 5.6, "ωB97M-V in C-PCM": 5.4}}, {"celsius": 80, "barrier_by_ωB97M-V_kJ_per_mol": 46.4, "log10_of_the_rate_per_second_with_1_mol_per_L_of_etchant": {"ωB97M-V": 6.0, "PBE0-D3(BJ)": 6.8, "r²SCAN-D4": 7.7, "LC-ωPBE-D3(BJ)": 6.5, "ωB97M-V in C-PCM": 6.4}}], "other_minima": [{"point": "intermediate 5", "what": "an adduct", "molecules": "SiZrH₉O₇F₃ + HF", "free_energy_at_25_C_kJ_per_mol": {"ωB97M-V": -37.9, "PBE0-D3(BJ)": -19.9, "r²SCAN-D4": -36.0, "LC-ωPBE-D3(BJ)": -36.3, "ωB97M-V in C-PCM": -40.5}, "energy_without_thermal_terms_by_ωB97M-V_kJ_per_mol": -105.6, "centre": "Si6", "centre's_charge": 1.98, "centre's_neighbours": [{"atoms": "Si6–O5", "group": "O(Zr), which leaves", "length_ang": 1.645, "bond_order": 0.71, "charge": -0.9, "hydrogen_bonds_accepted": 0}, {"atoms": "Si6–F7", "group": "F", "length_ang": 1.644, "bond_order": 0.58, "charge": -0.61, "hydrogen_bonds_accepted": 0, "angle_from_the_leaving_atom": 117}, {"atoms": "Si6–F8", "group": "F", "length_ang": 1.755, "bond_order": 0.44, "charge": -0.62, "hydrogen_bonds_accepted": 1, "angle_from_the_leaving_atom": 91}, {"atoms": "Si6–F9", "group": "F", "length_ang": 1.711, "bond_order": 0.5, "charge": -0.66, "hydrogen_bonds_accepted": 0, "angle_from_the_leaving_atom": 93}, {"atoms": "Si6–O12", "group": "OH", "length_ang": 1.668, "bond_order": 0.71, "charge": -0.93, "hydrogen_bonds_accepted": 0, "angle_from_the_leaving_atom": 123}]}], "ways_into_side_wells": [{"from": "the reactants' complex", "to": "an adduct", "point": "saddle 6", "what": "Between the two ends of its descents, Si6–O12 forms.", "unstable_mode_per_cm": "155i", "that_mode_mostly_changes": ["Si6–O12"], "free_energy_at_25_C_kJ_per_mol": {"ωB97M-V": -24.3, "PBE0-D3(BJ)": -4.2, "r²SCAN-D4": -21.5, "LC-ωPBE-D3(BJ)": -18.8, "ωB97M-V in C-PCM": -39.1}, "energy_without_thermal_terms_by_ωB97M-V_kJ_per_mol": -97.9, "centre": "Si6", "centre's_charge": 2.04, "centre's_neighbours": [{"atoms": "Si6–O5", "group": "O(Zr), which leaves", "length_ang": 1.586, "bond_order": 0.84, "charge": -0.95, "hydrogen_bonds_accepted": 0}, {"atoms": "Si6–F7", "group": "F", "length_ang": 1.637, "bond_order": 0.58, "charge": -0.61, "hydrogen_bonds_accepted": 0, "angle_from_the_leaving_atom": 103}, {"atoms": "Si6–F8", "group": "F", "length_ang": 1.606, "bond_order": 0.62, "charge": -0.58, "hydrogen_bonds_accepted": 0, "angle_from_the_leaving_atom": 119}, {"atoms": "Si6–F9", "group": "F", "length_ang": 1.607, "bond_order": 0.62, "charge": -0.58, "hydrogen_bonds_accepted": 0, "angle_from_the_leaving_atom": 120}, {"atoms": "Si6–O12", "group": "OH₂", "length_ang": 2.294, "bond_order": 0.22, "charge": -0.75, "hydrogen_bonds_accepted": 0, "angle_from_the_leaving_atom": 86}]}, {"from": "an adduct", "to": "intermediate 5", "point": "saddle 7", "what": "Between the two ends of its descents, H16 moves from O12 to O4.", "unstable_mode_per_cm": "705i", "that_mode_mostly_changes": ["O4–H16", "O12–H16"], "free_energy_at_25_C_kJ_per_mol": {"ωB97M-V": -15.8, "PBE0-D3(BJ)": -4.4, "r²SCAN-D4": -21.1, "LC-ωPBE-D3(BJ)": -20.2, "ωB97M-V in C-PCM": -27.9}, "energy_without_thermal_terms_by_ωB97M-V_kJ_per_mol": -80.5, "centre": "Si6", "centre's_charge": 2.01, "centre's_neighbours": [{"atoms": "Si6–O5", "group": "O(Zr), which leaves", "length_ang": 1.634, "bond_order": 0.74, "charge": -0.92, "hydrogen_bonds_accepted": 0}, {"atoms": "Si6–F7", "group": "F", "length_ang": 1.635, "bond_order": 0.59, "charge": -0.6, "hydrogen_bonds_accepted": 0, "angle_from_the_leaving_atom": 122}, {"atoms": "Si6–F8", "group": "F", "length_ang": 1.686, "bond_order": 0.53, "charge": -0.64, "hydrogen_bonds_accepted": 0, "angle_from_the_leaving_atom": 94}, {"atoms": "Si6–F9", "group": "F", "length_ang": 1.639, "bond_order": 0.59, "charge": -0.61, "hydrogen_bonds_accepted": 0, "angle_from_the_leaving_atom": 122}, {"atoms": "Si6–O12", "group": "OH₂", "length_ang": 1.834, "bond_order": 0.47, "charge": -0.79, "hydrogen_bonds_accepted": 0, "angle_from_the_leaving_atom": 89}], "other_changing_bonds": [{"atoms": "O4–H16", "length_ang": 1.224, "bond_order": 0.4}, {"atoms": "O12–H16", "length_ang": 1.191, "bond_order": 0.43}]}, {"from": "intermediate 4", "to": "an adduct", "point": "saddle 8", "what": "Between the two ends of its descents, Si6–F10 breaks and H23 moves from O13 to F10.", "unstable_mode_per_cm": "52i", "that_mode_mostly_changes": ["Si6–F10"], "free_energy_at_25_C_kJ_per_mol": {"ωB97M-V": -10.0, "PBE0-D3(BJ)": 10.3, "r²SCAN-D4": -6.9, "LC-ωPBE-D3(BJ)": -7.0, "ωB97M-V in C-PCM": -26.5}, "energy_without_thermal_terms_by_ωB97M-V_kJ_per_mol": -78.5, "centre": "Si6", "centre's_charge": 2.01, "centre's_neighbours": [{"atoms": "Si6–O5", "group": "OH(Zr), which leaves", "length_ang": 1.768, "bond_order": 0.53, "charge": -0.84, "hydrogen_bonds_accepted": 0}, {"atoms": "Si6–F7", "group": "F", "length_ang": 1.676, "bond_order": 0.55, "charge": -0.63, "hydrogen_bonds_accepted": 0, "angle_from_the_leaving_atom": 165}, {"atoms": "Si6–F8", "group": "F", "length_ang": 1.659, "bond_order": 0.57, "charge": -0.61, "hydrogen_bonds_accepted": 0, "angle_from_the_leaving_atom": 87}, {"atoms": "Si6–F9", "group": "F", "length_ang": 1.632, "bond_order": 0.58, "charge": -0.61, "hydrogen_bonds_accepted": 0, "angle_from_the_leaving_atom": 98}, {"atoms": "Si6–F10", "group": "FH", "length_ang": 2.895, "bond_order": 0.05, "charge": -0.59, "hydrogen_bonds_accepted": 0, "angle_from_the_leaving_atom": 82}, {"atoms": "Si6–O12", "group": "OH", "length_ang": 1.688, "bond_order": 0.65, "charge": -0.87, "hydrogen_bonds_accepted": 1, "angle_from_the_leaving_atom": 87}], "other_changing_bonds": [{"atoms": "F10–H23", "length_ang": 1.026, "bond_order": 0.53}, {"atoms": "O13–H23", "length_ang": 1.377, "bond_order": 0.28}]}, {"from": "an adduct", "to": "intermediate 5", "point": "saddle 9", "what": "Between the two ends of its descents, H18 moves from O5 to F10 and H19 moves from F10 to O11.", "unstable_mode_per_cm": "364i", "that_mode_mostly_changes": ["F10–H18", "O5–H18"], "free_energy_at_25_C_kJ_per_mol": {"ωB97M-V": -14.2, "PBE0-D3(BJ)": 3.2, "r²SCAN-D4": -16.1, "LC-ωPBE-D3(BJ)": -12.8, "ωB97M-V in C-PCM": -22.9}, "energy_without_thermal_terms_by_ωB97M-V_kJ_per_mol": -89.5, "centre": "Si6", "centre's_charge": 1.99, "centre's_neighbours": [{"atoms": "Si6–O5", "group": "OH(Zr), which leaves", "length_ang": 1.671, "bond_order": 0.67, "charge": -0.92, "hydrogen_bonds_accepted": 0}, {"atoms": "Si6–F7", "group": "F", "length_ang": 1.638, "bond_order": 0.6, "charge": -0.6, "hydrogen_bonds_accepted": 0, "angle_from_the_leaving_atom": 119}, {"atoms": "Si6–F8", "group": "F", "length_ang": 1.734, "bond_order": 0.46, "charge": -0.61, "hydrogen_bonds_accepted": 1, "angle_from_the_leaving_atom": 92}, {"atoms": "Si6–F9", "group": "F", "length_ang": 1.693, "bond_order": 0.52, "charge": -0.64, "hydrogen_bonds_accepted": 0, "angle_from_the_leaving_atom": 94}, {"atoms": "Si6–O12", "group": "OH", "length_ang": 1.68, "bond_order": 0.67, "charge": -0.89, "hydrogen_bonds_accepted": 1, "angle_from_the_leaving_atom": 116}], "other_changing_bonds": [{"atoms": "O5–H18", "length_ang": 1.181, "bond_order": 0.44}, {"atoms": "F10–H18", "length_ang": 1.186, "bond_order": 0.37}, {"atoms": "F10–H19", "length_ang": 1.603, "bond_order": 0.12}]}], "net_reaction": {"about": "That bond's reaction with the neutral reagent, between separate molecules in the continuum with no explicit water, each at 1 mol/L but for water, which is pure. Against eight measured equilibria, ωB97M-V's net reactions are 28 kJ/mol (109%) too favourable for the four in which HF replaces a borate's OH, and 6 (47%) off on average for the rest. Against the NBS tables (Wagman et al., J. Phys. Chem. Ref. Data 11, Suppl. 2, 1982), ωB97M-V in SMD hydrates a lone HF 14 kJ/mol (43%) too weakly, and a water 4 kJ/mol (16%) too strongly, which by itself makes the side with HF too high.", "smiles": "F + [OH][Zr]([OH])([OH])[O][Si](F)(F)F >> F[Si](F)(F)F + [OH][Zr]([OH])([OH])[OH]", "free_energy_at_25_C_kJ_per_mol": {"ωB97M-V": 14.1, "PBE0-D3(BJ)": 15.0, "r²SCAN-D4": 8.6, "LC-ωPBE-D3(BJ)": 18.6, "CCSD(T)": 13.4, "ωB97M-V in C-PCM": 12.9}, "energy_without_thermal_terms_by_ωB97M-V_kJ_per_mol": 28.3}, "starts_in_the_search": 10452, "series": ["SiF₃ bound to a metal through O, in which what changes is the group that leaves", "SiF₃–OZr(OH)₃ with each etchant"], "structures_ang": {"the separate cluster": ["O -0.303 1.540 -2.015", "Zr -0.789 0.687 -0.309", "O -1.140 2.047 1.068", "O -2.361 -0.472 -0.546", "O 0.768 -0.471 0.300", "Si 1.858 -1.507 0.729", "F 2.170 -2.601 -0.387", "F 3.264 -0.834 1.065", "F 1.464 -2.335 2.033", "H -0.682 1.417 -2.898", "H -1.049 3.010 1.025", "H -3.201 -0.481 -0.064"], "the reactants' complex": ["O 0.302 -2.944 0.241", "Zr -0.433 -1.146 0.102", "O -0.961 1.034 -0.298", "O -2.332 -1.540 -0.301", "O -0.657 -0.677 2.104", "Si -1.012 0.432 3.149", "F -0.837 -0.058 4.657", "F -2.517 0.952 3.054", "F -0.111 1.744 3.030", "F 1.244 2.232 -0.524", "O 1.608 -0.115 0.335", "O 1.178 1.226 -2.920", "O 0.183 -1.025 -2.046", "H 0.941 -3.659 0.138", "H -1.589 1.234 -1.009", "H -3.087 -0.948 -0.418", "H -0.166 1.652 -0.406", "H 1.986 -0.141 1.228", "H 1.610 0.855 0.045", "H 0.588 -0.176 -2.426", "H 1.293 1.702 -2.051", "H 0.697 -1.769 -2.398", "H 2.069 1.136 -3.290"], "saddle 1": ["O -1.338 1.268 -2.417", "Zr -0.130 0.125 -1.352", "O -1.599 -0.174 0.328", "O 1.374 -0.055 -2.624", "O 0.646 1.454 -0.031", "Si 0.864 2.399 1.214", "F 1.798 3.611 0.667", "F 1.800 1.897 2.410", "F -0.370 3.266 1.746", "F -0.504 0.749 2.329", "O -1.302 -1.646 -2.203", "O 1.052 -1.309 2.328", "O 0.804 -1.641 -0.253", "H -2.270 1.520 -2.428", "H -1.983 -1.047 0.496", "H 2.214 -0.533 -2.646", "H -1.222 0.186 1.217", "H -2.224 -1.508 -2.477", "H -1.274 -2.502 -1.743", "H 1.649 -1.963 -0.605", "H 0.911 -1.571 0.751", "H 0.454 -0.514 2.434", "H 0.651 -2.013 2.859"], "intermediate 1": ["O -1.010 1.597 -2.233", "Zr 0.076 0.506 -0.987", "O -1.704 0.322 0.479", "O 1.686 0.186 -2.107", "O 0.666 1.856 0.343", "Si 0.758 2.616 1.779", "F 2.218 3.395 1.418", "F 1.481 1.893 3.062", "F 0.054 4.080 2.002", "F -0.741 1.907 2.335", "O -0.956 -1.369 -1.774", "O 0.115 -3.467 -0.462", "O 0.949 -1.055 0.495", "H -1.857 2.058 -2.169", "H -1.987 -0.559 0.772", "H 2.561 -0.166 -1.893", "H -1.492 0.846 1.290", "H -0.684 -2.237 -1.379", "H -1.924 -1.377 -1.846", "H 0.752 -0.930 1.437", "H 0.743 -2.000 0.290", "H -0.436 -4.054 0.081", "H 0.734 -4.049 -0.932"], "saddle 2": ["O -1.167 1.175 1.856", "Zr -0.799 -0.603 0.865", "O 1.457 -0.386 1.430", "O -0.893 -1.798 2.432", "O 0.006 0.575 -0.787", "Si 0.414 0.519 -2.379", "F 1.916 0.042 -2.829", "F 0.942 2.128 -2.397", "F -0.083 -1.129 -2.549", "F -0.685 0.890 -3.538", "O -2.545 -0.955 -0.008", "O 0.056 2.738 0.333", "O 0.065 -2.399 -0.297", "H -1.118 1.226 2.822", "H 2.081 -0.178 0.716", "H -0.354 -2.291 3.064", "H 1.876 -1.081 1.964", "H -2.869 -0.705 -0.884", "H 0.114 -2.148 -1.250", "H 0.952 -2.702 -0.042", "H -0.444 2.297 1.127", "H 0.133 1.803 -0.293", "H 0.945 2.981 0.643"], "intermediate 2": ["O 2.590 -1.140 -1.060", "Zr 1.617 0.447 -0.348", "O 3.072 1.351 0.640", "O 1.461 1.643 -1.919", "O -0.305 -0.707 -1.129", "Si -1.980 -0.548 -1.292", "F -2.906 -0.409 0.048", "F -1.801 1.132 -1.336", "F -2.716 -0.496 -2.742", "F -2.151 -2.220 -1.255", "O -0.033 1.714 0.614", "O -1.245 0.092 2.424", "O 1.093 -0.864 1.472", "H 2.307 -1.846 -1.658", "H 3.579 1.114 1.429", "H 0.869 1.670 -2.681", "H -0.042 -1.643 -1.130", "H -0.746 1.873 -0.037", "H -0.488 1.317 1.397", "H -2.048 -0.180 1.946", "H -1.503 0.204 3.352", "H 0.230 -0.682 1.924", "H 1.145 -1.824 1.339"], "saddle 3": ["O 2.122 -0.041 2.214", "Zr 0.300 0.463 1.651", "O -0.800 -0.801 2.721", "O 0.079 2.198 2.611", "O 0.487 -1.116 -0.045", "Si -0.304 -2.059 -1.240", "F -1.743 -1.289 -0.812", "F -0.864 -2.134 -2.781", "F 1.205 -2.527 -1.796", "F -0.693 -3.483 -0.561", "O 1.082 1.625 -0.159", "O 0.275 0.526 -2.439", "O -1.678 0.957 0.557", "H 3.040 -0.003 1.917", "H -1.755 -0.946 2.760", "H -0.738 2.697 2.749", "H 1.444 -1.278 -0.089", "H 0.947 2.586 -0.165", "H 0.801 1.283 -1.056", "H 0.909 0.467 -3.171", "H -0.527 0.904 -2.834", "H -1.672 1.757 0.008", "H -1.918 0.214 -0.040"], "intermediate 3": ["O 1.702 -2.279 -0.773", "Zr 1.372 -0.557 0.119", "O 0.256 -1.093 1.755", "O 3.088 -0.237 1.049", "O -0.676 -0.277 -0.747", "Si -2.317 0.341 -0.367", "F -1.581 1.674 0.428", "F -3.821 0.849 0.175", "F -2.416 1.205 -1.799", "F -2.978 -1.038 -1.072", "O 2.045 0.361 -1.890", "O -2.172 -0.612 1.258", "O 1.022 1.687 0.395", "H 1.834 -2.681 -1.641", "H 0.577 -0.995 2.664", "H 3.431 0.459 1.626", "H -0.724 -0.831 -1.543", "H 1.961 -0.177 -2.695", "H 1.741 1.254 -2.123", "H -2.636 -0.203 2.006", "H -1.204 -0.827 1.559", "H 0.053 1.879 0.450", "H 1.443 2.100 1.166"], "saddle 4": ["O 1.740 -2.255 -0.850", "Zr 1.389 -0.542 0.040", "O 0.212 -1.099 1.712", "O 3.023 -0.294 1.107", "O -0.655 -0.301 -0.761", "Si -2.327 0.272 -0.319", "F -1.614 1.723 0.316", "F -3.847 0.805 0.180", "F -2.479 1.020 -1.827", "F -2.962 -1.167 -0.941", "O 2.091 0.436 -1.889", "O -2.082 -0.516 1.289", "O 0.976 1.670 0.409", "H 1.530 -2.753 -1.650", "H 0.517 -0.931 2.616", "H 3.351 0.304 1.793", "H -0.686 -0.717 -1.637", "H 2.068 -0.073 -2.716", "H 1.804 1.339 -2.105", "H -2.485 -0.028 2.023", "H -0.925 -0.823 1.586", "H 0.001 1.856 0.419", "H 1.359 2.074 1.204"], "intermediate 4": ["O 2.844 1.306 -0.588", "Zr 1.403 0.343 0.350", "O -0.006 1.786 -0.702", "O 2.389 -0.644 1.710", "O -0.554 -0.569 0.706", "Si -2.115 -1.104 -0.117", "F -3.551 -1.546 -0.891", "F -2.968 -0.524 1.232", "F -1.955 -2.619 0.625", "F -2.228 0.485 -0.832", "O 0.925 1.842 1.969", "O -1.141 -1.650 -1.490", "O 1.262 -1.078 -1.281", "H 2.916 1.795 -1.419", "H 0.277 2.186 -1.539", "H 2.450 -1.009 2.601", "H -0.620 -0.782 1.650", "H 0.971 1.580 2.904", "H 0.168 2.444 1.877", "H -1.509 -1.387 -2.345", "H -0.916 1.408 -0.836", "H 0.259 -1.369 -1.459", "H 1.699 -0.893 -2.127"], "saddle 5": ["O -1.303 2.742 -0.847", "Zr -0.525 0.925 -1.075", "O 0.948 -0.837 -1.405", "O 0.964 1.221 0.605", "O -1.464 -0.179 0.321", "Si -0.315 -1.903 2.112", "F 0.293 -3.025 3.132", "F -1.289 -2.811 1.131", "F 0.913 -2.084 0.948", "F -1.659 -1.518 3.039", "O 1.229 1.916 -2.229", "O 0.425 -0.437 2.539", "O -1.410 0.370 -2.742", "H -1.214 3.382 -0.127", "H 1.004 -1.387 -0.588", "H 1.913 1.257 0.410", "H 0.735 -1.444 -2.131", "H 2.069 1.435 -2.307", "H 1.460 2.832 -2.000", "H -0.084 0.067 3.191", "H 0.837 0.590 1.382", "H -2.161 -0.803 0.070", "H -1.366 -0.307 -3.429"], "the products' complex": ["O 1.469 0.374 -1.046", "Zr 0.580 1.919 0.422", "O -1.372 0.925 -0.360", "O 2.378 2.264 1.192", "O 0.525 3.122 -1.167", "Si -0.877 -2.966 -0.479", "F -1.314 -2.941 -2.048", "F -2.288 -3.785 -0.073", "F 0.022 -4.226 0.026", "F 0.558 -2.136 -0.883", "O -0.527 2.954 1.699", "O -1.267 -1.690 0.540", "O 0.534 -0.007 1.654", "H 1.128 -0.549 -1.005", "H -1.475 -0.033 -0.152", "H 3.268 1.991 0.933", "H 0.915 3.020 -2.046", "H -1.513 1.012 -1.316", "H -1.476 3.105 1.809", "H -2.074 -1.825 1.063", "H 1.482 0.621 -1.984", "H -0.064 -0.736 1.349", "H 1.389 -0.412 1.871"], "intermediate 5": ["O -1.129 -1.261 -0.711", "Zr 0.248 -0.245 0.819", "O 1.320 -1.986 0.405", "O 1.138 0.268 2.488", "O 1.020 1.030 -0.447", "Si 1.024 2.206 -1.597", "F 1.550 3.696 -1.144", "F -0.588 2.724 -1.135", "F 2.613 1.821 -2.103", "F 0.250 -3.560 -0.984", "O -1.261 -1.303 2.197", "O 0.423 1.969 -3.135", "O -1.448 1.242 0.807", "H -2.093 -1.226 -0.607", "H 2.046 -2.293 0.969", "H 1.115 -0.007 3.414", "H 0.813 -2.909 -0.337", "H -1.425 -0.948 3.086", "H -2.123 -1.585 1.848", "H -0.890 -2.183 -0.964", "H 1.099 1.680 -3.764", "H -1.319 1.891 0.068", "H -2.382 0.978 0.827"], "saddle 6": ["O -0.232 -0.461 2.835", "Zr 0.594 0.126 1.152", "O 0.736 2.199 2.152", "O -1.410 0.996 0.452", "O 0.184 -1.447 -0.055", "Si -0.729 -2.435 -0.895", "F -1.127 -3.587 0.197", "F -0.039 -3.421 -1.959", "F -2.233 -2.012 -1.271", "F -0.968 1.421 -1.996", "O 1.135 1.450 -0.613", "O -0.387 -1.018 -2.666", "O 2.515 -0.202 1.446", "H 1.944 1.204 -1.089", "H 0.874 2.974 1.582", "H -2.200 0.474 0.663", "H 0.037 2.445 2.781", "H -0.942 -0.273 3.463", "H 0.389 1.522 -1.295", "H -0.635 -0.074 -2.445", "H -1.423 1.178 -0.542", "H 0.555 -0.980 -2.891", "H 3.360 -0.080 0.993"], "saddle 7": ["O -0.044 -0.409 1.774", "Zr 0.563 -0.481 -0.397", "O 2.431 0.122 0.613", "O -1.416 -1.120 -0.791", "O -0.148 1.309 -0.841", "Si -1.419 2.336 -0.848", "F -1.886 3.136 -2.195", "F -0.496 3.663 -0.370", "F -2.389 2.536 0.458", "F 2.002 0.211 3.007", "O 1.554 -0.983 -2.009", "O -2.494 0.944 -1.369", "O 0.905 -2.646 0.295", "H 0.792 -2.903 1.225", "H 2.397 0.186 1.654", "H -2.083 -0.132 -1.067", "H 3.281 -0.257 0.341", "H -0.826 0.125 1.989", "H -1.901 -1.796 -0.295", "H -3.447 1.027 -1.216", "H 2.265 -1.558 -2.321", "H 0.713 -0.144 2.418", "H 1.646 -3.167 -0.056"], "saddle 8": ["O -0.997 -2.503 1.092", "Zr -0.970 -1.084 -0.269", "O -1.189 0.976 -1.163", "O -2.268 -1.749 -1.589", "O 0.485 0.119 1.003", "Si 1.768 1.335 1.000", "F 3.157 2.220 0.687", "F 2.714 0.229 1.796", "F 1.212 2.244 2.237", "F 2.828 -0.405 -1.056", "O -2.562 -0.076 1.055", "O 1.062 1.941 -0.408", "O 0.727 -1.529 -1.362", "H -1.097 -2.667 2.038", "H -1.351 1.008 -2.119", "H -2.634 -1.483 -2.443", "H 0.574 -0.429 1.800", "H -2.687 0.886 0.999", "H -2.603 -0.307 1.997", "H 1.576 2.615 -0.875", "H -0.341 1.492 -0.979", "H 0.656 -1.936 -2.237", "H 1.940 -0.898 -1.203"], "saddle 9": ["O -0.578 2.799 1.301", "Zr -0.406 0.871 1.040", "O -2.305 0.719 -0.101", "O -1.139 0.159 2.706", "O 0.004 -1.108 0.158", "Si -0.009 -1.778 -1.372", "F -0.625 -3.280 -1.587", "F -1.609 -1.179 -1.670", "F 1.528 -2.468 -1.206", "F 1.594 -1.890 1.717", "O 1.674 0.656 1.813", "O 0.517 -0.772 -2.611", "O 0.548 1.441 -0.977", "H -0.442 3.634 0.833", "H -2.659 1.523 -0.516", "H -1.298 -0.701 3.118", "H -2.241 0.020 -0.803", "H 0.796 -1.580 0.896", "H 1.878 -0.323 1.897", "H 1.443 -0.916 -2.859", "H 2.396 1.059 1.301", "H 0.346 2.313 -1.351", "H 0.585 0.799 -1.727"]}, "run_times": ["search by a learned potential (OrbMol-v2) plus a model of solvation, 6 runs (11 to 23 atoms): 85 to 3,010 s each on 16 vCPUs (AMD EPYC, Intel Xeon).", "convergence of saddles, with the descents to their ends, by B3LYP-D4 in C-PCM water, in PySCF, 10 runs (23 atoms): 504 to 1,203 s each on 8 vCPUs (AMD EPYC, Intel Xeon).", "relaxation of the lowest candidates by B3LYP-D4 in C-PCM water, in PySCF, 9 runs (12 to 23 atoms): 189 to 896 s each on 8 vCPUs (AMD EPYC, Intel Xeon).", "vibrations by B3LYP-D4 in C-PCM water, in PySCF, 18 runs (12 to 23 atoms): 173 to 1,361 s each on 16 vCPUs (AMD EPYC, Intel Xeon).", "def2-TZVPD single points in PySCF, in four functionals in SMD water, and in ωB97M-V also in C-PCM and a vacuum, 25 runs (2 to 23 atoms): 11 to 1,513 s each on 4 vCPUs (AMD EPYC, Intel Xeon).", "relaxation of the lowest candidates by B3LYP-D4 in C-PCM water, in PySCF, 8 runs (2 to 11 atoms): 12 to 136 s each on 4 vCPUs (AMD EPYC, Intel Xeon).", "vibrations by B3LYP-D4 in C-PCM water, in PySCF, 5 runs (2 to 11 atoms): 7 to 128 s each on 4 vCPUs (AMD EPYC, Intel Xeon).", "search by a learned potential (OrbMol-v2) plus a model of solvation, 3 runs (2 to 9 atoms): 11 to 228 s each on 4 vCPUs (AMD EPYC, Intel Xeon)."]}